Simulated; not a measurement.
{"formula": "Nb3Al3C", "space_group": "Fd-3m", "property": "plasma frequency and Fermi velocity", "method": {"name": "r²SCAN", "program": "The DFT code and BoltzTraP2 26.3.1", "known_error": "In our tests on 28 metals, its plasma frequencies missed the measured ones by 13% in the median and were mostly too high, most of all in the magnets Fe and FeSn, at 1.7 and 2.6 times the measured."}, "notes": ["BoltzTraP2 interpolated the bands from 29 irreducible k-points. The sums over the Fermi surface are at 300 K, without spin–orbit coupling. The plasma frequency is Drude's, unscreened. All electrons are taken to have one mean free path λ, which isn't calculated. Correlations that make electrons heavier are left out."], "values": {"plasma_frequency_eV": 2.55, "rms_fermi_velocity_1e5_m_per_s": 3.14, "resistivity_times_mean_free_path_1e-16_ohm_m2": 24.9}, "structure": {"origin_choice": 2, "cell": {"a": 11.798}, "sites": [["Nb", "48f", 0.4347, 0.125, 0.125], ["Al", "16c", 0, 0, 0], ["Al", "32e", 0.2124, 0.2124, 0.2124], ["C", "16d", 0.5, 0.5, 0.5]], "relaxed_in": "r²SCAN", "starting_structure": "a calculated one from the Alexandria database"}, "ground_state": {"method": "r²SCAN", "program": "dft", "energy_above_hull_meV_per_atom": 36, "magnetic_order": "none"}, "notes_on_the_results": {"notes": ["On their own k-mesh, these sums have 0.37 states per eV and atom at the Fermi level."]}, "run_times": {"this_property": ["r²SCAN single point with band energies, 3 runs (28 atoms, 5×5×5 k-mesh): from 8 s (bands at 16 k-points) to 42 s (bands at 320 k-points) on 16 vCPUs (AMD EPYC), summing to 61 s.", "BoltzTraP2, band interpolation and Boltzmann transport, 2 runs (28 atoms, 9 bands): 3 s (16 irreducible k-points) and 3 s (29 irreducible k-points) on 4 vCPUs (AMD EPYC).", "Together these used 17 vCPU-minutes."]}}